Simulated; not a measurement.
{"formula": "CoTi2O2(PO4)2", "space_group": "P2_1/c", "property": "orbital make-up of the electronic states", "method": {"name": "r²SCAN+U (U = 2.3 eV on Co and 1.4 eV on Ti), with Löwdin's projections of the states", "program": "our DFT code", "known_error": "In our tests on eleven compounds of Cr to Ni, VASP's U, which acts on other orbitals than our DFT code's, gave the d states 1 to 9 points more of the valence edge, in one made the lowest empty state another band's, and moved the d states' centre up by up to 0.4 eV and the anion's p down by up to 0.6 in the five where those were compared, while another choice of orbitals often changes a share by 10 to 60% of itself."}, "notes": ["Our DFT code projects the states on free atoms' orbitals, made orthogonal by Löwdin's method, and our own script averages over energy, so counts and shares are approximate.", "A shell's centre is the mean energy of the middle 80% of its filled states, over all its element's atoms, and its marks are the means around their 10% and 90% points. Its count includes its share of the bonds, so a formally empty shell has one too.", "What a shell has below the lowest energy that is counted, as in the 2s bands of N, O and F, is left out, so its count can be short.", "Energies are from the valence-band top, and states are counted down to −12 eV. A shell may have gaps between its marks, so its centre is a mean and needn't be a level. Weight in a distant band can pull a mark far out, and the centre too.", "The U lowers the filled states of the shell that it acts on and raises the empty ones, so these figures depend on its size.", "The shares of the highest filled and the lowest empty state are means over any states that are degenerate with them. Those within 0.3 eV can differ, since a flatter band nearby can outweigh that state.", "The rest of the states lies in shells that aren't named, such as most elements' outer s, or in no orbital, as between the atoms. Most metals' empty p shells aren't projected on, so their neighbours' counts and shares take in part of that weight.", "The remaining notes are on the crystal's structure and ground state.", "In our tests on oxides, the gap in r²SCAN with a U missed measured ones by 0.5 eV on average, and was about as often too wide as too narrow.", "r²SCAN+U can choose the wrong magnetic order, or give one to a crystal that really has none."], "caution": "The crystal's structure or ground state is in some doubt; see the notes after the results.", "values": {"filled_shells": {"Co 3d": {"electrons_per_atom": 7.2, "centre_eV": -2.25, "lower_mark_eV": -5.1, "upper_mark_eV": -0.2}, "Ti 3d": {"electrons_per_atom": 1.9, "centre_eV": -3.69, "lower_mark_eV": -6.9, "upper_mark_eV": -1.4}, "P 3p": {"electrons_per_atom": 1.0, "centre_eV": -5.93, "lower_mark_eV": -6.9, "upper_mark_eV": -3.0}, "O 2p": {"electrons_per_atom": 5.0, "centre_eV": -3.37, "lower_mark_eV": -6.9, "upper_mark_eV": -1.1}}, "shares_within_0.3_eV_of_the_valence_band_top_percent": {"Co 3d": 62, "O 2p": 33, "Ti 3d": 3, "the rest": 2}, "shares_within_0.3_eV_of_the_conduction_band_bottom_percent": {"Ti 3d": 83, "O 2p": 9, "Co 3d": 3, "P 3p": 2, "the rest": 3}, "shares_of_the_highest_filled_state_percent": {"Co 3d": 66, "O 2p": 30, "Ti 3d": 3, "the rest": 1}, "shares_of_the_lowest_empty_state_percent": {"Ti 3d": 86, "O 2p": 6, "P 3p": 5, "the rest": 3}, "other_spins_edge_below_the_valence_band_top_eV": 0.18, "other_spins_edge_above_the_conduction_band_bottom_eV": 0.02, "top_and_bottom_have_opposite_spins": true}, "structure": {"cell": {"a": 7.364, "b": 7.393, "c": 7.298, "beta": 119.11}, "sites": [["Co", "2a", 0, 0, 0], ["Ti", "4e", 0.267, 0.2231, 0.791], ["P", "4e", 0.2463, 0.6239, 0.9963], ["O", "4e", 0.0574, 0.7495, 0.4081], ["O", "4e", 0.2235, 0.0027, 0.3182], ["O", "4e", 0.2327, 0.1629, 1.0039], ["O", "4e", 0.2576, 0.5111, 0.1775], ["O", "4e", 0.4411, 0.7401, 0.0746]], "relaxed_in": "r²SCAN+U (U = 2.3 eV on Co and 1.4 eV on Ti)", "starting_structure": "a calculated one from the Materials Project"}, "ground_state": {"method": "r²SCAN+U", "program": "our DFT code", "energy_above_hull_meV_per_atom": 0, "magnetic_order": "ferromagnetic", "kind_of_order_is_decided_in_this_method": false}, "notes_on_the_results": {"notes": ["The remaining notes are on the crystal's structure and ground state.", "The magnetic order is undecided, since the lowest states are too close to rank with confidence.", "The electrons with a U may settle in several states, and this is the lowest that a search found in this cell."]}, "run_times": {"this_property": ["Our DFT code, r²SCAN+U single point with density of states (30 atoms, 4×4×4 k-mesh, 648-point k-mesh for the density of states, spin-polarised): 3.1 min on 16 vCPUs (Intel Xeon)."]}}